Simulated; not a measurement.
{"formula": "La4NS3", "space_group": "I4/mmm", "property": "orbital make-up of the electronic states", "method": {"name": "r²SCAN, with Löwdin's projections of the states", "program": "our DFT code", "known_error": "In our tests on 61 crystals, our DFT code and VASP agreed within 0.05 eV on a centre and 1 point on a share nine times in ten, but another choice of orbitals often changes a share by 10 to 60% of itself, and typically moves a centre by 0.1 eV, or by 0.3 for an early metal's d and 0.7 for a metal's p."}, "notes": ["Our DFT code projects the states on free atoms' orbitals, made orthogonal by Löwdin's method, and our own script averages over energy, so counts and shares are approximate.", "A shell's centre is the mean energy of the middle 80% of its filled states, over all its element's atoms, and its marks are the means around their 10% and 90% points. Its count includes its share of the bonds, so a formally empty shell has one too.", "What a shell has below the lowest energy that is counted, as in the 2s bands of N, O and F, is left out, so its count can be short.", "Energies are from the Fermi level, and states are counted down to −12 eV. A shell may have gaps between its marks, so its centre is a mean and needn't be a level. Weight in a distant band can pull a mark far out, and the centre too.", "Densities of states are of both spins, and are converged to about 5%, except beside narrow peaks and in dips. Those at the Fermi level are averaged over about 0.1 eV, so beside a steep edge they take in its tail.", "The rest of the states lies in shells that aren't named, such as most elements' outer s, or in no orbital, as between the atoms. Most metals' empty p shells aren't projected on, so their neighbours' counts and shares take in part of that weight.", "The d shell of La is wide enough to take in part of the neighbours' states, so its weight in the filled states and at the Fermi level can be too high.", "The f shell of La is empty in the free atom, so its count is mixed in from other states, and its weight in the filled states and at the Fermi level depends much on the projection."], "values": {"filled_shells": {"La 5d": {"electrons_per_atom": 1.8, "centre_eV": -3.01, "lower_mark_eV": -5.3, "upper_mark_eV": -0.3}, "La 4f": {"electrons_per_atom": 0.2, "centre_eV": -2.61, "lower_mark_eV": -4.8, "upper_mark_eV": -0.2}, "N 2p": {"electrons_per_atom": 4.0, "centre_eV": -2.74, "lower_mark_eV": -3.3, "upper_mark_eV": -2.4}, "S 3p": {"electrons_per_atom": 4.5, "centre_eV": -4.64, "lower_mark_eV": -5.5, "upper_mark_eV": -3.8}}, "states_at_the_fermi_level_per_eV_per_atom": 0.45, "mean_states_per_eV_per_atom_in_ranges_from_the_fermi_level": {"−1.5 to 0 eV": 0.25, "−0.3 to 0 eV": 0.39, "0 to 0.3 eV": 0.54, "0 to 1.5 eV": 0.73}, "shares_at_the_fermi_level_percent": {"La 5d": 74, "La 4f": 15, "S 3p": 4, "N 2p": 2, "the rest": 5}, "states_at_the_fermi_level_per_eV_per_atom_of_its_element": {"La 5d": 0.66, "La 4f": 0.14, "N 2p": 0.063, "S 3p": 0.05}}, "structure": {"cell": {"a": 5.792, "c": 11.436}, "sites": [["La", "4c", 0, 0.5, 0], ["La", "4e", 0, 0, 0.2212], ["N", "2a", 0, 0, 0], ["S", "2b", 0, 0, 0.5], ["S", "4d", 0, 0.5, 0.25]], "relaxed_in": "r²SCAN", "starting_structure": "a calculated one from the Open Quantum Materials Database"}, "ground_state": {"method": "r²SCAN", "program": "our DFT code", "energy_above_hull_meV_per_atom": 79, "magnetic_order": "none"}, "notes_on_the_results": {"notes": ["Within 1.5 eV of the Fermi level the density of states, per eV and atom and averaged over about 0.1 eV, is highest (1.35) at the upper end of that range. Within 1.5 eV of the Fermi level it is lowest (0.042) at the lower end of that range."]}, "run_times": {"this_property": ["Our DFT code, r²SCAN single point with density of states (8 atoms, 7×7×7 k-mesh, 13×13×13 k-mesh for the density of states): 18 s on 16 vCPUs (Intel Xeon)."]}}